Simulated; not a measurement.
{"formula": "Ni2InSnO6", "space_group": "R3", "property": "plasma frequency and Fermi velocity", "method": {"name": "r²SCAN+U (U = 2.4 eV on Ni)", "program": "The DFT code and BoltzTraP2 26.3.1", "known_error": "In our tests on 28 metals, its plasma frequencies missed the measured ones by 13% in the median and were mostly too high, most of all in the magnets Fe and FeSn, at 1.7 and 2.6 times the measured."}, "notes": ["BoltzTraP2 interpolated the bands from 918 irreducible k-points. The sums over the Fermi surface are at 300 K, without spin–orbit coupling. The plasma frequency is Drude's, unscreened. All electrons are taken to have one mean free path λ, which isn't calculated. Correlations that make electrons heavier are left out.", "These figures depend on the U, and this method can leave a real Mott insulator metallic.", "These are the figures of the magnetic order that is given, and can change much with that order.", "The remaining notes are on the crystal's structure and ground state.", "r²SCAN+U can choose the wrong magnetic order, or give one to a crystal that really has none."], "caution": "The crystal's structure or ground state is in some doubt; see the notes after the results.", "values": {"plasma_frequency_eV": 1.79, "rms_fermi_velocity_1e5_m_per_s": 2.63, "resistivity_times_mean_free_path_1e-16_ohm_m2": 42.7, "lowest_plasma_frequency_eV": 1.68, "highest_plasma_frequency_eV": 2.01, "resistivity_times_mean_free_path_along_best_axis_1e-16_ohm_m2": 36.2, "resistivity_times_mean_free_path_along_worst_axis_1e-16_ohm_m2": 46.9, "spin_polarisation_of_current_percent": 100}, "structure": {"cell": {"a": 5.208, "c": 13.928}, "sites": [["Ni", "3a", 0, 0, 0], ["Ni", "3a", 0, 0, 0.4967], ["In", "3a", 0, 0, 0.2083], ["Sn", "3a", 0, 0, 0.7015], ["O", "9b", 0.0148, 0.3119, 0.0931], ["O", "9b", 0.0238, 0.6353, 0.263]], "relaxed_in": "r²SCAN+U (U = 2.4 eV on Ni)", "starting_structure": "a calculated one from the Alexandria database"}, "ground_state": {"method": "r²SCAN+U", "program": "dft", "energy_above_hull_meV_per_atom": 54, "magnetic_order": "ferromagnetic", "kind_of_order_is_decided_in_this_method": false}, "notes_on_the_results": {"notes": ["The plasma frequency is 1.68 eV in the ab plane and 2.01 along c, with a root mean square of 1.79.", "The resistivity times λ is 46.9 × 10⁻¹⁶ Ω m² in the ab plane and 36.2 along c, with a harmonic mean of 42.7.", "The mean plasma frequency is 1.79 eV for the majority spin and 0.00 eV for the minority spin, which add in squares. In these sums the two spins have 0.19 and 0.00 states per eV and atom. With one relaxation time, the current's spin polarisation is 100%, in favour of the majority spin.", "The remaining notes are on the crystal's structure and ground state.", "The magnetic order is undecided, since the lowest states are too close to rank with confidence.", "The gap depends on the order: in r²SCAN+U and on the same k-points, another state, with opposed spins and no net moment, has a gap of 0.50 eV.", "The Ni ions lie on a symmetry axis and, by a rough count from the net moment, may have their d level partly filled, and no run started from a Jahn–Teller distortion that alternates from ion to ion. So r²SCAN+U could have missed a gap that needs such a distortion, or an order of the orbitals or charges.", "The crystal comes out as a metal with its U, which suits insulators: a U favours moments, and an order of charges or orbitals that would open a gap can be missed."]}, "run_times": {"this_property": ["r²SCAN+U single point with band energies, 6 runs (10 atoms, 1,024 k-points, spin-polarised): from 30 s (bands at 125 k-points) to 44 s (bands at 336 k-points) on 16 vCPUs (AMD EPYC), summing to 3.9 min.", "BoltzTraP2, band interpolation and Boltzmann transport, 3 runs (10 atoms, 3 bands): from 3 s (125 irreducible k-points) to 6 s (918 irreducible k-points) on 4 vCPUs (AMD EPYC), summing to 12 s.", "Together these used 63 vCPU-minutes."]}}